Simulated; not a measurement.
{"formula": "BaAg2GeSe2S2", "space_group": "C2", "property": "orbital make-up of the electronic states", "method": {"name": "r²SCAN+rVV10, with Löwdin's projections of the states", "program": "our DFT code", "known_error": "In our tests on 61 crystals, our DFT code and VASP agreed within 0.05 eV on a centre and 1 point on a share nine times in ten, but another choice of orbitals often changes a share by 10 to 60% of itself, and typically moves a centre by 0.1 eV, or by 0.3 for an early metal's d and 0.7 for a metal's p."}, "notes": ["Our DFT code projects the states on free atoms' orbitals, made orthogonal by Löwdin's method, and our own script averages over energy, so counts and shares are approximate.", "A shell's centre is the mean energy of the middle 80% of its filled states, over all its element's atoms, and its marks are the means around their 10% and 90% points. Its count includes its share of the bonds, so a formally empty shell has one too.", "Energies are from the valence-band top, and states are counted down to −12 eV, or −17 for Ba 5p, Ge 4s, Ge 4p, Se 4p and S 3p. A shell may have gaps between its marks, so its centre is a mean and needn't be a level. Weight in a distant band can pull a mark far out, and the centre too.", "The shares of the highest filled and the lowest empty state are means over any states that are degenerate with them. Those within 0.3 eV can differ, since a flatter band nearby can outweigh that state.", "The rest of the states lies in shells that aren't named, such as most elements' outer s, or in no orbital, as between the atoms. Most metals' empty p shells aren't projected on, so their neighbours' counts and shares take in part of that weight.", "The empty d shell of Ba is projected on for the shares, and not for the counts.", "The d shell of Ba is wide enough to take in part of the neighbours' states, so its weight in the filled states can be too high.", "These states are calculated without spin–orbit coupling, which would split Ba 5p and Se 4p.", "The remaining notes are on the crystal's structure and ground state.", "r²SCAN+rVV10 puts Cu's and Ag's filled d levels too high, so such a compound's gap is typically 0.6 to 1.1 eV too narrow, and can close."], "values": {"filled_shells": {"Ag 4d": {"electrons_per_atom": 9.8, "centre_eV": -4.28, "lower_mark_eV": -5.4, "upper_mark_eV": -2.7}, "Ba 5p": {"electrons_per_atom": 6.0, "centre_eV": -13.56, "lower_mark_eV": -14.2, "upper_mark_eV": -13.0}, "Ge 4s": {"electrons_per_atom": 1.2, "centre_eV": -11.03, "lower_mark_eV": -15.3, "upper_mark_eV": -7.8}, "Ge 4p": {"electrons_per_atom": 2.2, "centre_eV": null, "lower_mark_eV": null, "upper_mark_eV": -3.4}, "Se 4p": {"electrons_per_atom": 4.8, "centre_eV": -3.45, "lower_mark_eV": -6.2, "upper_mark_eV": -1.6}, "S 3p": {"electrons_per_atom": 4.9, "centre_eV": -3.7, "lower_mark_eV": -6.4, "upper_mark_eV": -1.7}}, "shares_within_0.3_eV_of_the_valence_band_top_percent": {"S 3p": 36, "Se 4p": 31, "Ag 4d": 26, "Ge 4p": 1, "the rest": 5}, "shares_within_0.3_eV_of_the_conduction_band_bottom_percent": {"Ge 4s": 22, "Ba 5d": 19, "Se 4p": 16, "S 3p": 15, "Ag 4d": 3, "Ge 4p": 1, "the rest": 24}, "shares_of_the_highest_filled_state_percent": {"S 3p": 38, "Se 4p": 33, "Ag 4d": 26, "the rest": 3}, "shares_of_the_lowest_empty_state_percent": {"Ba 5d": 28, "Ge 4s": 27, "S 3p": 16, "Se 4p": 16, "Ag 4d": 4, "the rest": 11}}, "structure": {"cell": {"a": 9.76, "b": 8.09, "c": 6.895, "beta": 133.08}, "sites": [["Ag", "2a", 0, 0, 0], ["Ag", "2a", 0, 0.3772, 0], ["Ba", "2b", 0, 0.7031, 0.5], ["Ge", "2b", 0, 0.212, 0.5], ["Se", "4c", 0.1964, 0.0455, 0.8846], ["S", "4c", 0.1829, 0.3656, 0.489]], "relaxed_in": "r²SCAN+rVV10", "starting_structure": "a calculated one from the Open Quantum Materials Database"}, "ground_state": {"method": "r²SCAN+rVV10", "program": "our DFT code", "energy_above_hull_meV_per_atom": 4, "magnetic_order": "none"}, "notes_on_the_results": {"notes": ["Part of Ge 4p lies far down, among the s bands, which pull its lower mark down to −14.0 eV, and can pull its centre too, which comes out at −7.27 eV, so neither is given as a value.", "The highest energy at which Ba 5p holds most of the states is −12.85 eV, and the next band begins 3.95 eV above that."]}, "run_times": {"this_property": ["Our DFT code, r²SCAN+rVV10 single point with density of states, 2 runs (8 atoms, 6×6×6 k-mesh, 11×11×11 k-mesh for the density of states): 57 to 58 s each on 16 vCPUs (AMD EPYC).", "Of these, the runs added for the analysis of the shells (methods run: r²SCAN+rVV10) used 15 vCPU-minutes.", "Of these, the runs added for the analysis of the band edges (methods run: r²SCAN+rVV10) used 15 vCPU-minutes.", "A calculation may also rest on runs that weren't added for it."]}}